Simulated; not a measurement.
{"series": "CH3CN* → CH3C* + N*, on the clean faces of conductors", "what_changes": "the face", "about": "These values are gathered from the members' own records, and the series may have further members that aren't given here. A pair of members is compared in the methods that have both. The methods disagree on it if two put it in opposite orders, each by more than any stated margin, and it's otherwise too close to tell if one is within that margin. Signs are counted likewise. A percentage is null where the mean size is within the margin. Agreement between methods doesn't show that they're right.", "quantities": [{"quantity": "the reaction's energy, in eV", "methods_and_checks": ["Plane-wave PAW DFT. rev-vdW-DF2 made the structures and vibrations, from starts that learned potentials proposed, and r²SCAN+rVV10, optB88-vdW and RPBE are single points on those structures. optB88-vdW is close kin to rev-vdW-DF2, so their agreement shows little, and RPBE has no dispersion, so it binds large fragments too weakly. A star marks what is adsorbed. Each fragment is alone in its cell on a clean face, where a film that grows is crowded and rough. Energies are electronic, with no zero-point energy unless they say so. Against 9 binding energies of H, O and small molecules on Ru, Rh and Ir, derived from measurements, the mean absolute error was 0.33 eV (29% of the mean size) in rev-vdW-DF2, 0.49 (43%) in r²SCAN+rVV10, 0.33 (29%) in optB88-vdW and 0.29 (25%) in RPBE. In rev-vdW-DF2, all of them were too strong. RPBE's error is mostly that of NH₃ and two alkanes, which it binds too weakly or not at all. In rev-vdW-DF2, 7 differences between them of over 0.2 eV (0.61 on average) were 25% off, and 100% had the right sign. So rev-vdW-DF2 missed our pass mark (0.2 eV and 25%, with differences under 50% off and 85% right in sign). Trends between faces are barely tested. No measured case had a halogen, a precursor or a large ligand, or was on Mo or a compound."], "members": [{"member": "Ir(111)", "rev-vdW-DF2": -0.92, "r²SCAN+rVV10": -1.0, "optB88-vdW": -0.85, "RPBE": -0.84}, {"member": "NiAl(110)", "rev-vdW-DF2": 0.23, "r²SCAN+rVV10": 0.23, "optB88-vdW": 0.18, "RPBE": 0.32}], "agreement": {"margin": 0.05, "all methods but RPBE": {"on_each_member's_sign": {"agree": 2, "disagree": 0}, "on_each_pair's_order": {"agree": 1, "disagree": 0}}, "all methods": {"on_each_member's_sign": {"agree": 2, "disagree": 0}, "on_each_pair's_order": {"agree": 1, "disagree": 0}}, "r²SCAN+rVV10 against rev-vdW-DF2": {"on_each_member's_sign": {"agree": 2, "disagree": 0}, "on_each_pair's_order": {"agree": 1, "disagree": 0}, "mean_difference": -0.04, "mean_absolute_difference_as_percent_of_the_mean_size": 7.0, "mean_absolute_difference_in_changes_between_members_as_percent_of_their_mean_size": 7.0}, "optB88-vdW against rev-vdW-DF2": {"on_each_member's_sign": {"agree": 2, "disagree": 0}, "on_each_pair's_order": {"agree": 1, "disagree": 0}, "mean_difference": 0.01, "mean_absolute_difference_as_percent_of_the_mean_size": 10.4, "mean_absolute_difference_in_changes_between_members_as_percent_of_their_mean_size": 10.4}, "RPBE against rev-vdW-DF2": {"on_each_member's_sign": {"agree": 2, "disagree": 0}, "on_each_pair's_order": {"agree": 1, "disagree": 0}, "mean_difference": 0.085, "mean_absolute_difference_as_percent_of_the_mean_size": 14.8, "mean_absolute_difference_in_changes_between_members_as_percent_of_their_mean_size": 0.9}}}, {"quantity": "the barrier, as the rise from the reactants to the highest of them, the top and the products, in eV", "methods_and_checks": ["Plane-wave PAW DFT. rev-vdW-DF2 made the structures and vibrations, from starts that learned potentials proposed, and r²SCAN+rVV10, optB88-vdW and RPBE are single points on those structures. optB88-vdW is close kin to rev-vdW-DF2, so their agreement shows little, and RPBE has no dispersion, so it binds large fragments too weakly. A star marks what is adsorbed. Each fragment is alone in its cell on a clean face, where a film that grows is crowded and rough. Energies are electronic, with no zero-point energy unless they say so. Against 15 barriers of small molecules on Ru, Rh, Ir and NiAl, derived from measurements (three are those of functionals that match molecular beams, one of them RPBE), the mean absolute error was 0.41 eV (46% of the mean size) in rev-vdW-DF2, 0.50 (55%) in r²SCAN+rVV10, 0.35 (39%) in optB88-vdW and 0.16 (18%) in RPBE. On average rev-vdW-DF2 put the 7 from the gas 0.56 eV (77%) too low, the 5 splittings on the surface 0.29 eV (31%) too low and the 3 recombinations 0.28 eV (22%) too high. In rev-vdW-DF2, 29 differences between them of over 0.2 eV (0.87 on average) were 58% off, and 86% had the right sign. So rev-vdW-DF2 missed our pass mark (0.2 eV and 25%, with differences under 50% off and 85% right in sign). RPBE met it. Trends between faces are barely tested. No measured case had a halogen, a precursor or a large ligand, or was on Mo or a silicide."], "members": [{"member": "Ir(111)", "rev-vdW-DF2": 0.9, "r²SCAN+rVV10": 0.92, "optB88-vdW": 0.98, "RPBE": 0.96}, {"member": "NiAl(110)", "rev-vdW-DF2": 1.52, "r²SCAN+rVV10": 1.66, "optB88-vdW": 1.47, "RPBE": 1.56}], "agreement": {"margin": 0.05, "all methods but RPBE": {"on_each_member's_sign": {"agree": 2, "disagree": 0}, "on_each_pair's_order": {"agree": 1, "disagree": 0}}, "all methods": {"on_each_member's_sign": {"agree": 2, "disagree": 0}, "on_each_pair's_order": {"agree": 1, "disagree": 0}}, "r²SCAN+rVV10 against rev-vdW-DF2": {"on_each_member's_sign": {"agree": 2, "disagree": 0}, "on_each_pair's_order": {"agree": 1, "disagree": 0}, "mean_difference": 0.08, "mean_absolute_difference_as_percent_of_the_mean_size": 6.6, "mean_absolute_difference_in_changes_between_members_as_percent_of_their_mean_size": 19.4}, "optB88-vdW against rev-vdW-DF2": {"on_each_member's_sign": {"agree": 2, "disagree": 0}, "on_each_pair's_order": {"agree": 1, "disagree": 0}, "mean_difference": 0.015, "mean_absolute_difference_as_percent_of_the_mean_size": 5.4, "mean_absolute_difference_in_changes_between_members_as_percent_of_their_mean_size": 21.0}, "RPBE against rev-vdW-DF2": {"on_each_member's_sign": {"agree": 2, "disagree": 0}, "on_each_pair's_order": {"agree": 1, "disagree": 0}, "mean_difference": 0.05, "mean_absolute_difference_as_percent_of_the_mean_size": 4.1, "mean_absolute_difference_in_changes_between_members_as_percent_of_their_mean_size": 3.2}}}]}